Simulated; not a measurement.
{"formula": "Mg2Rh5GaP2", "space_group": "P4/mbm", "property": "orbital make-up of the electronic states", "method": {"name": "r²SCAN, with Löwdin's projections of the states", "program": "our DFT code", "known_error": "In our tests on 61 crystals, our DFT code and VASP agreed within 0.05 eV on a centre and 1 point on a share nine times in ten, but another choice of orbitals often changes a share by 10 to 60% of itself, and typically moves a centre by 0.1 eV, or by 0.3 for an early metal's d and 0.7 for a metal's p."}, "notes": ["Our DFT code projects the states on free atoms' orbitals, made orthogonal by Löwdin's method, and our own script averages over energy, so counts and shares are approximate.", "A shell's centre is the mean energy of the middle 80% of its filled states, over all its element's atoms, and its marks are the means around their 10% and 90% points. Its count includes its share of the bonds, so a formally empty shell has one too.", "Energies are from the Fermi level, and states are counted down to −12 eV, or −17 for Ga 4s, Ga 4p and P 3p. A shell may have gaps between its marks, so its centre is a mean and needn't be a level. Weight in a distant band can pull a mark far out, and the centre too.", "Densities of states are of both spins, and are converged to about 5%, except beside narrow peaks and in dips. Those at the Fermi level are averaged over about 0.1 eV, so beside a steep edge they take in its tail.", "The rest of the states lies in shells that aren't named, such as most elements' outer s, or in no orbital, as between the atoms. Most metals' empty p shells aren't projected on, so their neighbours' counts and shares take in part of that weight."], "values": {"filled_shells": {"Rh 4d": {"electrons_per_atom": 8.4, "centre_eV": -3.22, "lower_mark_eV": -6.0, "upper_mark_eV": -1.4}, "Ga 4s": {"electrons_per_atom": 1.2, "centre_eV": -7.52, "lower_mark_eV": -8.9, "upper_mark_eV": -4.5}, "Ga 4p": {"electrons_per_atom": 2.4, "centre_eV": -3.63, "lower_mark_eV": -6.8, "upper_mark_eV": -0.9}, "P 3p": {"electrons_per_atom": 3.5, "centre_eV": -6.18, "lower_mark_eV": -7.8, "upper_mark_eV": -2.4}}, "states_at_the_fermi_level_per_eV_per_atom": 0.3, "mean_states_per_eV_per_atom_in_ranges_from_the_fermi_level": {"−1.5 to 0 eV": 0.41, "−0.3 to 0 eV": 0.29, "0 to 0.3 eV": 0.36, "0 to 1.5 eV": 0.42}, "shares_at_the_fermi_level_percent": {"Rh 4d": 55, "P 3p": 14, "Ga 4p": 8, "Ga 4s": 1, "the rest": 22}, "states_at_the_fermi_level_per_eV_per_atom_of_its_element": {"Rh 4d": 0.33, "Ga 4s": 0.029, "Ga 4p": 0.25, "P 3p": 0.2}}, "structure": {"cell": {"a": 9.303, "c": 3.324}, "sites": [["Mg", "4g", 0.1717, 0.6717, 0], ["Rh", "2c", 0, 0.5, 0.5], ["Rh", "8j", 0.0734, 0.2092, 0.5], ["Ga", "2a", 0, 0, 0], ["P", "4g", 0.3704, 0.8704, 0]], "relaxed_in": "r²SCAN", "starting_structure": "a calculated one from the Alexandria database"}, "ground_state": {"method": "r²SCAN", "program": "our DFT code", "energy_above_hull_meV_per_atom": 42, "magnetic_order": "none"}, "notes_on_the_results": {"notes": ["Within 1.5 eV of the Fermi level the density of states, per eV and atom and averaged over about 0.1 eV, is highest (1.07) at the lower end of that range. Within 1.5 eV of the Fermi level it is lowest (0.23) at −0.50 eV."]}, "run_times": {"this_property": ["Our DFT code, r²SCAN single point with density of states (20 atoms, 176 k-points, 980-point k-mesh for the density of states): 63 s on 16 vCPUs (Intel Xeon)."]}}